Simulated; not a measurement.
{"formula": "GdNiAl", "space_group": "P-62m", "property": "magnetic ground state among collinear orders", "method": {"name": "r²SCAN", "program": "dft", "known_error": "On compounds whose moments are Gd's in our tests, it told rightly whether a magnet has a net moment or is an antiferromagnet in 74 of 88, and gave a net moment to 14 of the 68 antiferromagnets. Its competing phases and elements may have used one too. Put on one zero, their energies agreed within 0.13 meV per atom in nine of ten, but about one magnetic run in fifty ended in another state."}, "notes": ["The moments are spins alone, and a site's is that within a sphere whose radius is about 0.4 of its atom's shortest bond.", "A label such as Ni2 counts that element's sites, in the structure's order.", "The polarisation is averaged over about 0.1 eV.", "A real form can lie above another if it is made at high pressure or temperature. DFT can also misrank two forms, as r²SCAN puts rutile above anatase, and hcp Co above bcc.", "In our tests r²SCAN made most magnetic metals' net moments too large, a few by over half. A weak moment can be several times too large, and even a large one may not be real."], "caution": "Some of these results are doubtful; see the notes after them.", "structure": {"cell": {"a": 6.891, "c": 4.003}, "sites": [["Gd", "3f", 0.4174, 0, 0], ["Ni", "1a", 0, 0, 0], ["Ni", "2d", "1/3", "2/3", 0.5], ["Al", "3g", 0.7692, 0, 0.5]], "relaxed_in": "r²SCAN", "starting_structure": "a calculated one from the Materials Project"}, "values": {"magnetic_order": "ferromagnetic", "kind_of_order_is_decided_in_this_method": false, "net_moment_μB_per_formula_unit": 7.35, "magnetisation_T": 1.56, "site_moments_μB": {"Gd": 7.11, "Ni2": -0.1}, "spin_polarisation_at_fermi_level_percent": 5, "list_of_orders": [{"order": "spins opposed in 2/3 of the Gd–Gd pairs at 3.58 Å, 2/3 at 4.98 Å and 2/3 at 6.89 Å", "energy_meV_per_magnetic_atom": -3.3}, {"order": "spins opposed in 2/3 of the Gd–Gd pairs at 3.58 Å, none at 4.98 Å and 2/3 at 6.89 Å", "energy_meV_per_magnetic_atom": -1.3}, {"order": "parallel spins", "energy_meV_per_magnetic_atom": 0}, {"order": "spins opposed in 2/3 of the Gd–Gd pairs at 3.58 Å, 2/3 at 4.98 Å and none at 6.89 Å", "energy_meV_per_magnetic_atom": 1.9}]}, "ground_state": {"method": "r²SCAN", "program": "dft", "energy_above_hull_meV_per_atom": 6}, "notes_on_the_results": {"notes": ["By their coarse meshes of k-points, the list's energies can be several meV off.", "The crystal lies 6 meV per atom above another structure of this formula, one built by analogy with a form of LaNiAl, in space group Pnma.", "The magnetic order is undecided, since the lowest states are too close to rank with confidence. One of them has opposed spins and no net moment, and the values are for another.", "No state is clearly lower than this one, of those found from nine collinear starts. The list's distances and energies, per Gd, are from rougher runs with fewer k-points, on the structure relaxed from parallel spins. With the two compared states relaxed and with the full k-points, the best other state lies 0.3 meV per Gd lower. That is so slight that parallel spins are shown by convention. The list leaves out further states, from +4.0 up."]}}